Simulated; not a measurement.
{"material": "amorphous Si₅₄La₄₀Ti₆ oxide", "nominal_atomic_percent": {"La": 14.29, "O": 64.29, "Si": 19.29, "Ti": 2.14}, "how_its_cells_were_made": "The learned potential PET-MAD-S 1.6 cooled 6 melts of about 98 atoms (starting temperature 3700 to 4200 K) at 82 to 93 K/ps, with its pressure corrected to DFT's, to 45% of their starting temperature, and then to 300 K in a few ps. VASP, in r²SCAN+rVV10 without spin, then relaxed each glass's atoms and volume at 0 K. Springs kept the hot anions from pairing. So fast a quench leaves more disorder than a real glass has, and the composition may really crystallise or unmix.", "cell": "Number 6 of 6. One cell's values scatter about the glass's.", "atoms_in_the_cell": {"La": 14, "O": 65, "Si": 19, "Ti": 3}, "structure": {"method": "A learned potential's quench, last relaxed in r²SCAN+rVV10 by our DFT code.", "cubic_cell_side_angstrom": 11.239, "positions_angstrom": {"La": [[8.11, 3.39, 5.87], [3.41, 1.22, 2.57], [9.58, 7.93, 2.47], [3.82, 6.57, 10.12], [1.21, 3.82, 0.74], [9.53, 0.05, 7.61], [8.72, 6.27, 10.5], [8.24, 7.52, 6.79], [3.18, 1.21, 6.72], [2.89, 6.69, 3.0], [4.45, 4.76, 6.2], [6.22, 5.93, 2.49], [8.14, 2.34, 10.47], [0.97, 7.07, 6.17]], "O": [[10.08, 2.59, 6.86], [3.36, 9.62, 6.56], [8.2, 10.96, 0.25], [2.19, 5.3, 5.21], [6.91, 5.26, 6.79], [9.91, 1.27, 1.45], [0.94, 10.16, 5.72], [4.99, 8.57, 3.35], [7.88, 3.19, 1.69], [5.9, 2.56, 10.88], [10.6, 8.54, 4.43], [6.32, 9.9, 10.09], [1.61, 8.6, 11.18], [5.02, 5.05, 0.43], [7.08, 6.86, 8.82], [5.48, 11.16, 7.79], [5.58, 8.14, 5.9], [0.62, 3.21, 5.03], [0.66, 4.51, 7.49], [7.55, 9.55, 7.78], [2.92, 3.3, 7.63], [2.22, 5.07, 9.58], [9.17, 1.78, 4.12], [7.39, 7.59, 4.07], [2.05, 6.14, 0.67], [0.72, 7.59, 2.31], [8.65, 5.69, 1.96], [9.69, 4.12, 0.12], [6.05, 9.95, 1.4], [1.09, 2.84, 9.59], [7.88, 8.28, 0.49], [3.35, 2.86, 0.56], [10.45, 3.69, 2.57], [10.53, 9.95, 1.04], [11.23, 11.21, 3.56], [5.5, 2.37, 6.83], [3.07, 11.18, 4.59], [3.2, 2.84, 4.75], [8.69, 10.41, 2.77], [1.15, 0.8, 7.92], [6.69, 1.26, 3.3], [3.5, 10.26, 1.86], [5.3, 3.11, 2.14], [6.75, 10.12, 4.66], [1.29, 0.36, 10.56], [10.67, 9.54, 9.52], [6.93, 3.94, 3.95], [5.05, 5.15, 8.62], [2.03, 4.43, 2.88], [1.24, 1.97, 2.36], [2.37, 8.35, 4.57], [9.49, 10.7, 5.36], [4.45, 7.76, 1.08], [4.95, 8.67, 8.35], [10.7, 7.03, 0.19], [10.26, 1.19, 9.56], [4.75, 5.76, 4.05], [7.5, 0.95, 6.06], [7.66, 4.37, 9.23], [3.45, 6.94, 7.0], [1.1, 7.78, 8.32], [10.24, 8.83, 7.09], [7.57, 1.34, 8.46], [10.02, 5.05, 5.83], [9.81, 7.0, 8.65]], "Si": [[10.97, 3.82, 6.32], [4.27, 8.3, 6.9], [10.83, 8.25, 8.5], [10.86, 10.11, 4.72], [1.79, 3.95, 8.56], [9.35, 11.01, 1.43], [0.93, 7.3, 0.74], [9.22, 4.18, 1.68], [6.63, 5.33, 8.43], [0.62, 1.29, 9.36], [6.75, 2.79, 2.83], [7.13, 9.69, 0.23], [4.67, 9.2, 1.82], [4.87, 3.41, 0.51], [6.14, 9.8, 8.5], [6.45, 1.17, 7.31], [2.45, 9.82, 5.18], [1.99, 3.89, 4.4], [6.2, 8.64, 4.45]], "Ti": [[0.52, 10.0, 10.91], [7.99, 0.24, 4.31], [10.79, 1.76, 3.07]]}}, "density": {"method": "The volume that VASP's r²SCAN+rVV10 gave after the learned potential's quench.", "known_error": "It was 4% from the measured density (root mean square) in 45 oxide glasses and dense films.", "g_per_cm3": 4.28}, "thermal_conductivity": {"method": "Calculated by the harmonic theory of Allen and Feldman, in r²SCAN+rVV10 without spin, by our plane-wave PAW DFT code. That relaxed the cell's atoms again at its volume, to 0.003 eV/Å, and found its force constants by perturbation theory, at 500 eV and Γ. They were interpolated to 4×4×4 wavevectors, with the long-ranged forces of the Born charges. A mode's diffusivity sums its couplings to the others by the heat flux, and we gave that sum's delta function a Gaussian's standard deviation of 1.2 meV, which is four spacings of the lower half of the modes. The modes have Bose–Einstein statistics, and the structure is frozen at every temperature. Anharmonicity, the long free paths of sound waves, any electrons' heat and a film's interfaces are left out.", "known_error": "It usually reads low, and it failed its check on films. For about 55 bulk oxide glasses at room temperature, it gave a median 0.8 of the measured value, and 0.65 to 1.1 for eight in ten. About a quarter of those were measured as diffusivities, which we multiplied by our own heat capacities. For 19 oxide and nitride films the median was 0.8 too, but that range was 0.5 to 1.6, and it predicted the changes between one laboratory's films no better than assuming none. In–Zn and In–Ga–Zn oxides read 0.45 to 0.75, and no oxide of Hf or Zr could be checked. Other temperatures are nearly unchecked, and the cold values can be much lower still, as Si₃N₄'s was at 100 K.", "at_300_k_w_per_m_k": 0.616, "along_x_y_and_z_at_300_k_w_per_m_k": [0.609, 0.579, 0.66], "by_temperature_w_per_m_k": {"100 K": 0.339, "150 K": 0.447, "200 K": 0.522, "250 K": 0.576, "300 K": 0.616, "400 K": 0.671, "500 K": 0.705, "600 K": 0.727}}, "dielectric_response": {"method": "Perturbation theory in r²SCAN+rVV10 by our DFT code, on a shifted 2×2×2 mesh, with the ions' part from the harmonic modes at Γ. One soft mode can dominate that part in a cell.", "known_error": "These weren't themselves checked against measurements. In 356 oxide cells both constants were a median 2% above those of a method in VASP, whose static constant erred by about 25% against measured oxides. That one was 1.6 to 1.8 times too high for five of nine films with much La or Zr, and only 0.4 to 0.6 of the four highest measured constants, those of Nb₂O₅, SrTa₂O₆, LaLuO₃ and a bismuth borate.", "electronic_dielectric_constant": 3.26, "static_dielectric_constant": 13.1, "mean_born_charges_e": {"La": 4.07, "O": -2.04, "Si": 3.26, "Ti": 4.62}}, "run_times": ["r²SCAN+rVV10 relaxation, perturbation theory with a field and Allen–Feldman sums in our DFT code (101 atoms): 518 s on 16 vCPUs (AMD EPYC)."]}